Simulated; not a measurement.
{"formula": "Ba2CuHfS5", "space_group": "Cmc2_1", "property": "Bader charges", "method": {"name": "r²SCAN+rVV10, with Bader's analysis of the density", "program": "our DFT code", "known_error": "In our tests on over 100 crystals, our DFT code's and VASP's mean charges of an element differed by 0.01 e in the median, and by about 0.3 e at most, in perchlorates, where our DFT code's match a calculation with all the electrons."}, "notes": ["Sites are numbered by element in the order of the structure's list, and are given only where an element's atoms differ by 0.05 e or more.", "A Bader charge is not an oxidation state: in a salt it's usually smaller, and in an alloy it also counts how the atoms share the space.", "Our own script averages the atoms' charges, and gives any maximum of the density on a bond between two like atoms of a non-metal or metalloid to those atoms.", "Electrons between the atoms, as in an electride, count as an atom's unless the density has a maximum there.", "The values leave out spin–orbit coupling."], "structure": {"cell": {"a": 3.898, "b": 17.786, "c": 12.541}, "sites": [["Ba", "4a", 0, 0.1191, 0], ["Ba", "4a", 0, 0.1265, 0.3698], ["Cu", "4a", 0, 0.4447, 0.2551], ["Hf", "4a", 0, 0.2001, 0.6778], ["S", "4a", 0, 0.0523, 0.6654], ["S", "4a", 0, 0.2982, 0.0428], ["S", "4a", 0, 0.3062, 0.3155], ["S", "4a", 0, 0.3389, 0.683], ["S", "4a", 0, 0.4991, 0.4138]], "relaxed_in": "r²SCAN+rVV10", "starting_structure": "a calculated one from the Alexandria database"}, "values": {"mean_charges_e": {"Ba": 1.47, "Cu": 0.6, "Hf": 2.26, "S": -1.16}, "charges_of_unlike_sites_e": {"S1": -0.92, "S2": -1.26, "S3": -1.25, "S4": -1.28, "S5": -1.09}, "mean_basin_volumes_Å3": {"Ba": 25.1, "Cu": 13.5, "Hf": 12.6, "S": 28.2}}, "ground_state": {"method": "r²SCAN+rVV10", "program": "our DFT code", "energy_above_hull_meV_per_atom": 66, "magnetic_order": "none"}, "run_times": {"this_property": ["Our DFT code, r²SCAN+rVV10 single point with Bader charges (18 atoms, 240 k-points): 44 s on 16 vCPUs (AMD EPYC)."]}}